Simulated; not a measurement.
{"material": "amorphous SiO₂/largely crystalline HfO₂ with an oxide layer of 75% Ge and 25% Th", "family": "dipole layers between amorphous silica and largely crystalline hafnia", "design": {"dopant": "Ge", "codopant": "Th", "share": 25}, "added_cations_1e14_per_cm2": {"Ge": 5.44, "Th": 1.81}, "method": "Learned potentials made this structure. NEP89 quenched the two films, and PET-MAD relaxed them, and then, with every mass set to 25 u, melted the middle of the stack at 5000 K, held it at 3200 K for 4.5 ps, cooled it to 1400 K in 9 ps and then to 100 K, and relaxed it. r²SCAN at 500 eV (PAW, Γ point, dipole correction) then relaxed it for up to 12 steps, towards 0.12 eV/Å. Atoms tagged 0 stayed where the potentials put them, and those tagged 2 moved as one body. The undoped stacks' and crystalline oxides' values were calculated beforehand in the DFT code, with the same PAW files. A threshold shift is the vacuum step of a blank, which is the same stack with a layer of HfO₂, less this stack's.", "check_against_measurements": "This method missed its check: for six elements, differences between mean shifts were 0.32 V off, where 0.25 was allowed and predicting no change gives 0.44. That supports a large change's direction, and not its size. The other quantities are unchecked. No measured shift was compared for Ge. No measured shift was compared for Th.", "limits": "There is no silicon channel, gate metal or fixed charge, and the layer was put at the interface by hand. The potentials have no explicit long-range electrostatics. PET-MAD's energies favour large dipoles more than r²SCAN's do, so it probably exaggerates differences between layers. The slab's free faces can set its gap. The melt's height is fixed by an assumed volume for each oxide, which the added thickness mostly repeats.", "note": "This is one small glass. Its step scatters from glass to glass by 0.6 to 1.2 V, depending on the layer, so only the mean of many is a prediction. A state's shares are as the DFT code divides it among the atoms, and another division would give other shares.", "zero_of_the_shifts": "The blank only adds HfO₂ to HfO₂, which should shift nothing, yet its vacuum step lies 0.26 ± 0.05 V from that of the stack with no layer, for an unknown cause. So the zero of these shifts is unsure by about that much, and those from the blank were mostly more negative than the measured ones. This layer's mean shift is negative from the blank and positive from the stack with no layer, so the calculation doesn't show which way it moves a threshold.", "threshold_shift_of_all_cells_V": {"mean": -0.106, "standard_error": 0.07, "cells": 124, "mean_from_the_stack_with_no_layer": 0.166}, "r2SCAN": {"vacuum_step_hafnia_less_silica_eV": -1.029, "slab_gap_eV": 3.972, "highest_filled_state_shares": {"O": 0.94, "Si": 0.0, "Hf": 0.06, "Ge": 0.0, "Th": 0.0}, "lowest_empty_state_shares": {"O": 0.48, "Si": 0.01, "Hf": 0.46, "Ge": 0.04, "Th": 0.01}, "threshold_shift_V": 0.482, "largest_force_left_eV_per_angstrom": 0.093, "dopants": {"Ge": {"effective_coordination_number": 4.01, "oxygen_bond_angstrom": 1.76, "share_of_its_oxygens_on_Si": 0.48, "share_of_its_oxygens_on_Hf": 0.39}, "Th": {"effective_coordination_number": 5.7, "oxygen_bond_angstrom": 2.322, "share_of_its_oxygens_on_Si": 0.18, "share_of_its_oxygens_on_Hf": 0.45}}, "Si_O_Si_bridges": 41, "oxygens_on_one_Si": 14, "O_O_bonds": 0}, "structure_from_the_learned_potentials": {"cell_angstrom": [10.5, 10.5, 29.0], "elements": "O O Si Si O O O O O Si O O O Si Si Si O O Si O Si O O Si O Si O Si O O O O O O O Si Si O Si O Si Si Si O O O Si Si O Si O O O O Si O O Si O O O O O O Si O O O O O Si O Hf O O O O Hf Hf Hf O O O O O Hf O Hf O Hf O O O O Hf Hf O O Hf O O O Hf Hf Hf O O O O Hf O O Hf O O Hf Hf O O O O O O O O Hf O Hf O O O O Hf O O O Hf Hf O Hf O O Hf O Ge O O O O Ge O O Ge O O Ge O O O Ge Th O Th O O Ge O O", "tags": "010111000101001111101011001110110110000000100001010000011011101101010011221212221111212121112222121211121222112221121122122111121112122122211212111111111111111111111111", "positions_angstrom": [[4.548, 9.423, 6.098], [9.904, 3.658, 9.081], [1.286, 8.733, 8.707], [0.245, 3.643, 10.469], [7.128, 9.359, 15.43], [3.074, 1.024, 10.151], [8.358, 1.677, 8.268], [8.595, 7.397, 7.562], [8.01, 4.345, 7.373], [4.32, 6.691, 10.116], [7.079, 8.586, 5.608], [0.762, 2.111, 10.68], [4.397, 6.359, 8.485], [4.321, 5.8, 6.988], [3.456, 9.88, 13.287], [3.862, 8.285, 15.969], [7.104, 9.516, 12.109], [6.896, 4.357, 11.282], [9.411, 7.943, 11.566], [0.946, 1.65, 8.25], [9.348, 7.246, 8.968], [2.76, 8.645, 8.02], [5.85, 1.121, 9.464], [5.296, 4.102, 11.491], [8.089, 6.135, 5.382], [7.242, 4.876, 6.029], [5.487, 7.729, 10.638], [4.366, 1.796, 9.559], [6.008, 7.522, 13.383], [6.336, 0.711, 5.126], [2.005, 9.287, 12.863], [1.384, 4.806, 10.677], [6.229, 2.314, 7.166], [2.774, 7.081, 10.556], [2.077, 6.106, 13.047], [0.662, 1.818, 6.64], [0.393, 9.435, 6.032], [3.767, 2.085, 8.1], [6.037, 2.273, 5.568], [2.039, 2.406, 6.064], [8.977, 3.139, 7.837], [6.831, 1.205, 8.166], [1.492, 1.026, 9.688], [0.237, 0.528, 5.733], [6.647, 10.227, 7.545], [4.456, 2.57, 5.427], [3.451, 2.866, 6.683], [0.529, 9.356, 13.523], [1.895, 8.942, 5.591], [1.67, 6.241, 11.455], [9.952, 2.892, 6.554], [6.951, 3.549, 5.056], [3.434, 4.455, 6.965], [9.718, 8.455, 5.439], [8.378, 7.651, 5.974], [4.674, 3.099, 10.412], [9.605, 4.137, 11.599], [3.227, 8.516, 6.446], [0.261, 0.303, 14.12], [0.312, 7.122, 11.512], [3.902, 9.36, 14.741], [3.613, 6.975, 6.118], [4.958, 3.569, 12.961], [4.538, 5.457, 11.13], [6.135, 9.835, 6.048], [9.0, 8.405, 10.066], [0.512, 7.299, 8.884], [9.719, 9.234, 12.502], [0.296, 9.447, 7.646], [5.799, 5.492, 6.422], [5.849, 8.521, 12.061], [1.208, 9.908, 9.862], [1.409, 0.131, 22.414], [5.243, 8.886, 21.935], [9.036, 7.113, 20.255], [0.04, 0.135, 23.887], [1.08, 7.059, 20.259], [9.246, 1.881, 23.514], [1.408, 7.131, 22.413], [9.246, 8.88, 23.517], [3.801, 9.16, 17.332], [9.417, 5.965, 18.035], [6.342, 0.132, 20.187], [5.176, 7.351, 15.989], [5.289, 7.134, 23.893], [7.709, 7.148, 18.72], [8.1, 0.131, 23.942], [4.901, 5.393, 19.739], [2.52, 1.881, 22.13], [2.579, 3.572, 18.61], [3.839, 3.553, 20.165], [6.131, 1.993, 18.205], [0.041, 7.134, 23.887], [8.1, 3.632, 23.941], [3.993, 8.88, 23.518], [6.657, 7.132, 22.419], [6.002, 1.337, 14.331], [10.493, 5.387, 21.93], [2.409, 10.401, 18.041], [7.768, 1.882, 22.13], [8.784, 1.62, 18.606], [10.489, 2.826, 15.389], [10.252, 5.576, 19.871], [1.408, 3.632, 22.413], [4.972, 8.738, 19.836], [8.1, 7.13, 23.944], [5.289, 0.133, 23.891], [7.769, 5.382, 22.13], [1.782, 0.693, 16.362], [4.889, 1.698, 19.83], [7.771, 8.881, 22.131], [5.289, 3.633, 23.893], [3.992, 5.381, 23.519], [9.064, 3.818, 19.938], [3.293, 1.019, 13.377], [3.993, 1.88, 23.52], [7.45, 3.49, 18.718], [3.928, 7.112, 19.898], [10.494, 8.886, 21.93], [5.242, 5.386, 21.936], [3.67, 5.055, 18.14], [0.04, 3.633, 23.885], [2.848, 3.632, 23.941], [4.514, 9.446, 12.195], [6.438, 7.111, 20.324], [10.304, 2.124, 19.85], [6.323, 3.518, 20.345], [6.658, 0.13, 22.419], [0.565, 2.571, 17.975], [1.145, 3.761, 20.164], [6.63, 5.334, 18.446], [2.848, 0.131, 23.942], [9.217, 5.372, 15.988], [10.493, 1.886, 21.928], [2.522, 8.882, 22.127], [8.804, 9.017, 18.571], [9.245, 5.381, 23.515], [6.657, 3.632, 22.419], [5.242, 1.887, 21.935], [1.676, 1.812, 14.719], [1.128, 8.94, 18.238], [2.847, 7.131, 23.94], [10.466, 8.766, 19.75], [2.52, 5.382, 22.128], [1.474, 6.681, 14.617], [7.816, 6.776, 15.882], [2.649, 7.279, 15.718], [6.259, 8.539, 18.242], [3.406, 2.803, 15.182], [4.582, 2.247, 14.048], [8.342, 6.827, 12.132], [0.73, 0.27, 20.096], [8.311, 5.325, 11.226], [3.365, 1.821, 18.341], [8.757, 5.882, 9.625], [9.852, 3.407, 13.522], [8.697, 2.178, 13.128], [8.737, 0.883, 16.14], [8.948, 4.77, 14.1], [9.662, 2.214, 16.832], [7.282, 10.467, 17.706], [8.543, 3.646, 16.899], [7.976, 0.315, 13.797], [1.014, 3.105, 13.204], [0.636, 5.561, 15.615], [6.583, 7.724, 15.054], [0.337, 8.025, 14.43], [3.767, 10.376, 19.781]]}, "structure_after_r2SCAN": {"cell_angstrom": [10.5, 10.5, 29.0], "elements": "O O Si Si O O O O O Si O O O Si Si Si O O Si O Si O O Si O Si O Si O O O O O O O Si Si O Si O Si Si Si O O O Si Si O Si O O O O Si O O Si O O O O O O Si O O O O O Si O Hf O O O O Hf Hf Hf O O O O O Hf O Hf O Hf O O O O Hf Hf O O Hf O O O Hf Hf Hf O O O O Hf O O Hf O O Hf Hf O O O O O O O O Hf O Hf O O O O Hf O O O Hf Hf O Hf O O Hf O Ge O O O O Ge O O Ge O O Ge O O O Ge Th O Th O O Ge O O", "tags": "010111000101001111101011001110110110000000100001010000011011101101010011221212221111212121112222121211121222112221121122122111121112122122211212111111111111111111111111", "positions_angstrom": [[4.548, 9.423, 6.098], [9.904, 3.663, 9.063], [1.286, 8.733, 8.707], [0.19, 3.645, 10.48], [6.775, 9.348, 15.283], [3.057, 1.011, 10.138], [8.358, 1.677, 8.268], [8.595, 7.397, 7.562], [8.01, 4.345, 7.373], [4.206, 6.696, 10.092], [7.079, 8.586, 5.608], [0.74, 2.118, 10.679], [4.397, 6.359, 8.485], [4.321, 5.8, 6.988], [3.241, 9.944, 13.192], [3.482, 8.306, 15.905], [6.943, 9.496, 12.021], [6.788, 4.403, 11.215], [9.278, 7.979, 11.51], [0.946, 1.65, 8.25], [9.345, 7.238, 8.96], [2.76, 8.645, 8.02], [5.846, 1.148, 9.466], [5.204, 4.135, 11.488], [8.089, 6.135, 5.382], [7.242, 4.876, 6.029], [5.315, 7.797, 10.558], [4.348, 1.798, 9.563], [5.715, 7.51, 13.241], [6.336, 0.711, 5.126], [1.826, 9.347, 12.678], [1.291, 4.836, 10.682], [6.229, 2.314, 7.166], [2.661, 7.09, 10.525], [1.921, 6.167, 13.038], [0.662, 1.818, 6.64], [0.393, 9.435, 6.032], [3.767, 2.085, 8.1], [6.037, 2.273, 5.568], [2.039, 2.406, 6.064], [8.977, 3.139, 7.837], [6.831, 1.205, 8.166], [1.471, 1.026, 9.692], [0.237, 0.528, 5.733], [6.647, 10.227, 7.545], [4.456, 2.57, 5.427], [3.451, 2.866, 6.683], [0.372, 9.442, 13.378], [1.895, 8.942, 5.591], [1.546, 6.278, 11.442], [9.952, 2.892, 6.554], [6.951, 3.549, 5.056], [3.434, 4.455, 6.965], [9.718, 8.455, 5.439], [8.378, 7.651, 5.974], [4.604, 3.1, 10.429], [9.482, 4.129, 11.542], [3.227, 8.516, 6.446], [0.139, 0.399, 13.946], [0.181, 7.155, 11.49], [3.552, 9.37, 14.667], [3.613, 6.975, 6.118], [4.887, 3.605, 12.968], [4.425, 5.479, 11.12], [6.135, 9.835, 6.048], [8.935, 8.428, 9.996], [0.512, 7.299, 8.884], [9.548, 9.306, 12.394], [0.296, 9.447, 7.646], [5.799, 5.492, 6.422], [5.649, 8.568, 11.97], [1.184, 9.908, 9.856], [0.765, 0.13, 22.242], [4.599, 8.884, 21.762], [8.447, 7.09, 20.076], [-0.604, 0.134, 23.714], [0.493, 7.057, 20.082], [8.602, 1.88, 23.342], [0.764, 7.13, 22.24], [8.602, 8.878, 23.344], [3.356, 9.194, 17.261], [8.891, 5.931, 17.857], [5.759, 0.138, 20.014], [4.804, 7.385, 15.869], [4.645, 7.133, 23.721], [7.15, 7.139, 18.547], [7.456, 0.13, 23.77], [4.337, 5.415, 19.552], [1.876, 1.88, 21.958], [2.03, 3.58, 18.494], [3.256, 3.592, 20.035], [5.6, 1.98, 18.011], [-0.603, 7.133, 23.715], [7.456, 3.631, 23.769], [3.349, 8.879, 23.346], [6.013, 7.13, 22.247], [5.775, 1.337, 14.345], [9.849, 5.386, 21.757], [1.898, 10.413, 17.937], [7.124, 1.88, 21.958], [8.216, 1.607, 18.473], [10.147, 2.86, 15.264], [9.678, 5.565, 19.709], [0.764, 3.63, 22.241], [4.394, 8.75, 19.637], [7.456, 7.129, 23.771], [4.645, 0.132, 23.719], [7.125, 5.381, 21.958], [1.375, 0.786, 16.267], [4.348, 1.722, 19.66], [7.127, 8.88, 21.958], [4.645, 3.632, 23.721], [3.348, 5.38, 23.347], [8.474, 3.818, 19.767], [3.101, 1.08, 13.313], [3.349, 1.879, 23.348], [6.899, 3.489, 18.518], [3.345, 7.128, 19.687], [9.85, 8.885, 21.758], [4.598, 5.385, 21.763], [3.129, 5.037, 17.958], [-0.604, 3.632, 23.713], [2.204, 3.631, 23.769], [4.372, 9.56, 12.154], [5.838, 7.104, 20.135], [9.708, 2.125, 19.701], [5.742, 3.501, 20.141], [6.014, 0.129, 22.247], [0.041, 2.574, 17.856], [0.545, 3.758, 20.022], [6.085, 5.331, 18.255], [2.204, 0.13, 23.769], [8.786, 5.353, 15.818], [9.849, 1.885, 21.756], [1.878, 8.881, 21.954], [8.272, 9.001, 18.378], [8.601, 5.38, 23.343], [6.013, 3.631, 22.247], [4.598, 1.886, 21.763], [1.441, 1.903, 14.629], [0.593, 8.968, 18.056], [2.203, 7.13, 23.768], [9.915, 8.763, 19.557], [1.876, 5.381, 21.956], [1.171, 6.729, 14.548], [7.403, 6.74, 15.695], [2.29, 7.261, 15.733], [5.752, 8.568, 18.085], [3.193, 2.847, 15.12], [4.393, 2.288, 14.017], [8.212, 6.876, 12.093], [0.155, 0.262, 19.946], [8.216, 5.353, 11.214], [2.84, 1.846, 18.215], [8.734, 5.889, 9.626], [9.577, 3.392, 13.425], [8.5, 2.122, 12.951], [8.414, 0.832, 16.003], [8.561, 4.718, 13.926], [9.243, 2.226, 16.647], [6.781, 10.484, 17.532], [8.074, 3.606, 16.705], [7.742, 0.306, 13.708], [0.781, 3.21, 13.161], [0.194, 5.633, 15.438], [6.201, 7.735, 14.916], [0.152, 8.15, 14.324], [3.188, 10.395, 19.663]]}, "run_times": ["melt and quench of 2 cells with the learned potential PET-MAD, 64 runs (168 atoms): 2,076 to 5,942 s each on 4 vCPUs (AMD EPYC, Intel Xeon).", "r²SCAN relaxation, 127 runs (168 atoms): 163 to 1,431 s each on 16 vCPUs (AMD EPYC, Intel Xeon).", "HSE06 single point, 4 runs (168 atoms): 518 to 877 s each on 16 vCPUs (AMD EPYC, Intel Xeon)."]}